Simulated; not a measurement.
{"formula": "NiCu", "space_group": "R-3m", "property": "magnetocrystalline anisotropy and orbital moments", "method": {"name": "r²SCAN with spin–orbit coupling, in the projected form, by second variation, summed by tetrahedra", "program": "dft", "known_error": "On 20 ferromagnetic metals in our tests, given their measured structures and orders, it had the measured easy direction for 16 and the anisotropy constant within a factor of two for 10, but another order can reverse its sign. r²SCAN has no unique form for spins that can tilt. On 60 random magnets with small cells, in the DFT code but with smearing, older PAW data and coarser k-meshes, the spin–orbit part in its multicollinear form, which we trust less, differed from the projected form's by a median of 21%, and had the other sign for 6. In the projected form, second variation came within 10% of self-consistent runs for 56 of the 58 of those that had both."}, "notes": ["The anisotropy is for 0 K, and includes the dipolar energy. We haven't tested the orbital moments against measurements."], "caution": "The crystal's structure or ground state is in some doubt; see the notes after the results.", "structure": {"cell": {"a": 2.481, "c": 12.243}, "sites": [["Ni", "3a", 0, 0, 0], ["Cu", "3b", 0, 0, 0.5]], "relaxed_in": "r²SCAN", "starting_structure": "a calculated one from the Materials Project"}, "values": {"anisotropy_constant_MJ_per_m3": -0.043, "anisotropy_energy_meV_per_magnetic_atom": -0.0059, "easy_plane_at_right_angles_to": "c", "direction_is_clear_of_the_k_point_error": false, "orbital_moments_μB": {"spins along c": {"Ni": 0.046}, "spins along a": {"Ni": 0.034}}}, "ground_state": {"method": "r²SCAN", "program": "dft", "energy_above_hull_meV_per_atom": 39, "magnetic_order": "antiferromagnetic", "kind_of_order_is_decided_in_this_method": false}, "notes_on_the_results": {"notes": ["In the calculated order, spins are parallel out to 4.30 Å, and opposed in all of the Ni–Ni pairs at 4.32 Å and in none at 4.96 Å. The real crystal's pattern can be another.", "Spin–orbit coupling is added to the collinear state by second variation. In r²SCAN the spin moments within atomic spheres are Ni ±0.42 μB.", "The spins come out lying in the plane at right angles to c. Along c they cost 0.0059 meV per magnetic atom more, so K = −0.043 MJ/m³, to within about 0.046 from the k-points and how they are summed. K is too near its error, so which direction is easier isn't settled.", "In meV per magnetic atom, the energy along a less that along c is made of −0.0072 from spin–orbit coupling in second variation with smearing, +0.0057 from removing the smearing and −0.0044 from the dipolar fields between the atoms (without a sample's shape). Half the change in each element's spin–orbit energy is Ni −0.0128, Cu +0.0032. That splits what two elements cause together equally between them, and would add up to the first part if second order were exact. The shares leave out what removing the smearing adds, so they are at best a rough guide to which element causes the anisotropy.", "Orbital moments are means over a site's atoms, projected on orthogonalised (Löwdin) atomic orbitals, in second variation, and positive where parallel to the atom's spin.", "The dipolar part is summed over the spin density of the run without spin–orbit coupling. It leaves out each atom's field on itself, taking an atom to be all the points that lie nearest to it. With touching spheres as the atoms, it would be −0.0043 meV per magnetic atom, in place of −0.0044.", "In its projected form, r²SCAN sees the spin density only along the direction that is being tested, so a tilt of the spins away from that direction has no exchange field.", "The finest k-mesh has 8,192 points. The directions' energies are summed on it by tetrahedra, which have no smearing but converge more slowly with the k-mesh. The density, the spin and orbital moments and the elements' shares have a Gaussian smearing of 0.1 eV. The PAW data and the cutoff, of 528 eV, are the defaults of the DFT code.", "The remaining notes are on the crystal's structure and ground state.", "The magnetic order is undecided, since the lowest states are too close to rank with confidence. DFT often gives a metal weak moments that the real one lacks, so this one's may not be real."]}, "run_times": {"this_property": ["r²SCAN single point (4 atoms, 1,024 k-points, spin-polarised): 20 s on 4 vCPUs (Intel Xeon).", "NumPy and SciPy, dipolar sum over the spin density: 2 s on 4 vCPUs (Intel Xeon).", "r²SCAN single point with force-theorem magnetic anisotropy, continued from the converged state (4 atoms, 1,024 k-points, 8,192-point k-mesh for the non-self-consistent bands, spin-polarised): 2.5 min on 4 vCPUs (Intel Xeon).", "Together these used 11 vCPU-minutes."]}}